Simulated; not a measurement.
{"formula": "Sc6Ge2BiSe3", "space_group": "C2/m", "property": "orbital make-up of the electronic states", "method": {"name": "r²SCAN, with Löwdin's projections of the states", "program": "our DFT code", "known_error": "In our tests on 61 crystals, our DFT code and VASP agreed within 0.05 eV on a centre and 1 point on a share nine times in ten, but another choice of orbitals often changes a share by 10 to 60% of itself, and typically moves a centre by 0.1 eV, or by 0.3 for an early metal's d and 0.7 for a metal's p."}, "notes": ["Our DFT code projects the states on free atoms' orbitals, made orthogonal by Löwdin's method, and our own script averages over energy, so counts and shares are approximate.", "A shell's centre is the mean energy of the middle 80% of its filled states, over all its element's atoms, and its marks are the means around their 10% and 90% points. Its count includes its share of the bonds, so a formally empty shell has one too.", "Energies are from the Fermi level, and states are counted down to −17 eV. A shell may have gaps between its marks, so its centre is a mean and needn't be a level. Weight in a distant band can pull a mark far out, and the centre too.", "Densities of states are of both spins, and are converged to about 5%, except beside narrow peaks and in dips. Those at the Fermi level are averaged over about 0.1 eV, so beside a steep edge they take in its tail.", "The rest of the states lies in shells that aren't named, such as most elements' outer s, or in no orbital, as between the atoms. Most metals' empty p shells aren't projected on, so their neighbours' counts and shares take in part of that weight.", "The d shell of Sc is wide enough to take in part of the neighbours' states, so its weight in the filled states and at the Fermi level can be too high.", "These states are calculated without spin–orbit coupling, which would split Bi 6p and Se 4p."], "structure": {"cell": {"a": 17.244, "b": 3.94, "c": 7.95, "beta": 103.36}, "sites": [["Sc", "4i", 0.1716, 0, 0.5764], ["Sc", "4i", 0.1734, 0, 0.1038], ["Sc", "4i", 0.493, 0, 0.7326], ["Ge", "4i", 0.3325, 0, 0.664], ["Bi", "2a", 0, 0, 0], ["Se", "2c", 0, 0, 0.5], ["Se", "4i", 0.3356, 0, 0.1663]], "relaxed_in": "r²SCAN", "starting_structure": "a calculated one from the Alexandria database"}, "values": {"filled_shells": {"Sc 3d": {"electrons_per_atom": 1.8, "centre_eV": -2.66, "lower_mark_eV": -7.2, "upper_mark_eV": -0.7}, "Ge 4s": {"electrons_per_atom": 1.5, "centre_eV": -8.52, "lower_mark_eV": -9.1, "upper_mark_eV": -7.1}, "Ge 4p": {"electrons_per_atom": 3.4, "centre_eV": -2.04, "lower_mark_eV": -4.1, "upper_mark_eV": -1.0}, "Bi 6s": {"electrons_per_atom": 1.6, "centre_eV": -11.48, "lower_mark_eV": -11.8, "upper_mark_eV": -10.1}, "Bi 6p": {"electrons_per_atom": 3.9, "centre_eV": -2.76, "lower_mark_eV": -4.9, "upper_mark_eV": -1.3}, "Se 4p": {"electrons_per_atom": 4.8, "centre_eV": -4.6, "lower_mark_eV": -5.7, "upper_mark_eV": -3.1}}, "states_at_the_fermi_level_per_eV_per_atom": 0.23, "mean_states_per_eV_per_atom_in_ranges_from_the_fermi_level": {"−1.5 to 0 eV": 0.33, "−0.3 to 0 eV": 0.19, "0 to 0.3 eV": 0.33, "0 to 1.5 eV": 0.7}, "shares_at_the_fermi_level_percent": {"Sc 3d": 81, "Ge 4p": 5, "Se 4p": 4, "Bi 6p": 4, "the rest": 5}, "states_at_the_fermi_level_per_eV_per_atom_of_its_element": {"Sc 3d": 0.37, "Ge 4s": 0.001, "Ge 4p": 0.07, "Bi 6s": 0.001, "Bi 6p": 0.1, "Se 4p": 0.04}}, "ground_state": {"method": "r²SCAN", "program": "our DFT code", "energy_above_hull_meV_per_atom": 35, "magnetic_order": "none"}, "notes_on_the_results": {"notes": ["Within 1.5 eV of the Fermi level the density of states, per eV and atom and averaged over about 0.1 eV, is highest (1.49) at the upper end of that range. Within 1.5 eV of the Fermi level it is lowest (0.14) at −0.45 eV."]}, "run_times": {"this_property": ["Our DFT code, r²SCAN single point with density of states (12 atoms, 405 k-points, 2,601-point k-mesh for the density of states): 1.9 min on 16 vCPUs (AMD EPYC)."]}}